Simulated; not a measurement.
{"formula": "Ge3N4", "space_group": "P6_3/m", "property": "band gap's change with temperature", "method": {"name": "the non-adiabatic theory of Allen, Heine and Cardona, with r²SCAN's electrons and harmonic phonons from displaced atoms in a supercell, and a learned potential's thermal expansion", "program": "VASP 6.6.1, with our DFT code for the Born charges, the electronic permittivity and the expansion's effect on the gap; UPET 0.3.1 for the learned potentials; phonopy 4.13.0 to test the phonons; and our own scripts for the force constants, the longest polar waves, Fröhlich's estimate and the expansion", "known_error": "In our tests on tetrahedral group IV, III–V and II–VI semiconductors, 12 slopes near 300 K were typically 12% off measurement, mostly too gentle, and 15 zero-point shifts 40% off (most against the values in Miglio et al., arXiv:2011.12765), mostly too large in size, but other crystals may err far more: in LiH the method missed nearly all of the gap's measured fall from 0 to 300 K."}, "notes": ["Each shift, and each change of the cell, is from the static crystal, whose atoms are at rest. A band edge's shift is positive upward in energy. The edges' wave vectors are the ground state's, and a real or warm crystal may order its valleys otherwise. Excitons, spin–orbit coupling and the phonons' anharmonicity are left out.", "The thermal expansion is by the quasi-harmonic approximation to first order, in the learned potential PET-OMAD, on a structure that the potential relaxed and DFT didn't. Its strains are put on the cell that is given, and DFT gives their effect on the gap.", "Such potentials' expansions are typically 10 to 20% off measurement, and sometimes far more, and they often err on which axis expands more.", "The phonons were calculated in one supercell, of 126 atoms and with one wave vector for its electrons, and interpolated to a mesh of 10×10×24, with a correction for longer polar waves.", "A broadening of the levels by 20 meV leaves the polar phonons' part of the slope unsure by about 20%, and usually too steep.", "Fröhlich's binding, αħω, is what the field of the polar phonons alone would give a carrier at its band edge, and is only for comparison. Its mass is the square of the mean of √m over directions and over the edge's bands, a polar phonon's energy from the edge.", "The gap at 300 K is the ground state's gap plus the shift, so it has that gap's error.", "The remaining notes are on the crystal's structure and ground state.", "The gap in r²SCAN is typically 20 to 30% too narrow, by our tests."], "structure": {"cell": {"a": 8.044, "c": 3.08}, "sites": [["Ge", "6h", 0.1714, 0.4063, 0.25], ["N", "2c", "1/3", "2/3", 0.25], ["N", "6h", 0.3306, 0.3028, 0.25]], "relaxed_in": "r²SCAN", "starting_structure": "a calculated one from the Materials Project"}, "values": {"slope_at_300_K_meV_per_K": -0.65, "zero_point_shift_meV": -436, "shift_at_300_K_meV": -540, "change_from_0_to_300_K_meV": -104, "band_gap_at_300_K_in_r²SCAN_eV": 2.13, "by_vibrations_at_a_fixed_lattice": {"slope_at_300_K_meV_per_K": -0.59, "zero_point_shift_meV": -358, "shift_at_300_K_meV": -456}, "by_thermal_expansion": {"slope_at_300_K_meV_per_K": -0.06, "zero_point_shift_meV": -78, "shift_at_300_K_meV": -84}, "valence_edge_at_a_fixed_lattice": {"at": "Γ", "slope_at_300_K_meV_per_K": 0.37, "zero_point_shift_meV": 234, "shift_at_300_K_meV": 293}, "conduction_edge_at_a_fixed_lattice": {"at": "Γ", "slope_at_300_K_meV_per_K": -0.22, "zero_point_shift_meV": -124, "shift_at_300_K_meV": -163}, "frohlich_coupling": {"hole": 2.9, "electron": 0.7}, "frohlich_binding_meV": {"hole": 240, "electron": 57}, "frohlich_mass_m_e": {"hole": 4.6, "electron": 0.26}, "mean_electronic_permittivity": 4.8, "mean_static_permittivity": 9.4, "mean_polar_phonon_meV": 81, "mean_phonon_meV": 59, "rms_displacement_along_one_axis_pm": {"N": {"0 K": 5.3, "300 K": 7.4}, "Ge": {"0 K": 3.3, "300 K": 5.6}}, "volume_change_in_a_learned_potential_percent": {"0 K": 0.69, "300 K": 0.76}, "axes_change_at_300_K_in_a_learned_potential_percent": {"a": 0.23, "c": 0.29}}, "measured": ["Measured on Ge3N4 (phase not stated): static permittivity 6.5 (film).", "Measured on Ge3N4 (amorphous): static permittivity 8 (CVD film)."], "ground_state": {"method": "r²SCAN", "program": "our DFT code", "energy_above_hull_meV_per_atom": 0, "band_gap_eV": 2.67, "magnetic_order": "none"}, "notes_on_the_results": {"notes": ["A second learned potential, PET-MAD, gives its own expansion, likewise of a structure that it relaxed, which moves the gap by −90 meV at 0 K and −104 meV at 300 K, with a slope of −0.110 meV/K.", "Halving that mesh moves the shifts at 0 and 300 K by 13 and 9 meV, and the slope by 0.02 meV/K.", "In VASP's runs for the vibrations, the gap between the wave vectors of the ground state's edges is 2.63 eV before any shift."]}, "run_times": {"this_property": ["Our DFT code, r²SCAN single point, 8 runs (14 atoms): from 8 s (144 k-points) to 12 s (300 k-points) on 4 vCPUs (AMD EPYC), summing to 83 s.", "Our DFT code, r²SCAN DFPT permittivity and Born charges with their ground state (14 atoms, 144 k-points, further k-points of its own for the field's response): 13 s on 16 vCPUs (AMD EPYC).", "The learned potential PET-OMAD, relaxation, and quasi-harmonic phonons in supercells (14-atom unit cell): 2.6 min on 4 vCPUs (Intel Xeon).", "Our DFT code, r²SCAN single point with band energies, 7 runs (14 atoms, 72 k-points, bands at 36 k-points): 9 to 11 s each on 4 vCPUs (AMD EPYC), summing to 69 s.", "The learned potential PET-MAD, relaxation, and quasi-harmonic phonons in supercells (14-atom unit cell): 4.2 min on 4 vCPUs (Intel Xeon)."]}}